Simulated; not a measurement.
{"formula": "Bi14O16(SeO4)5", "space_group": "C2", "property": "point defect", "of": {"defect": "Co on Bi's site", "site": ["Bi", "4c", 0.2441, 0, 0.8178]}, "method": {"name": "r²SCAN supercell at one k-point, searched from several starting structures in PBEsol, corrected for its size, and set against HSE06's band edges", "program": "VASP 6.6.1, with our DFT code for the band edges and the permittivity, and pydefect 0.10.1 for the correction", "known_error": "Twenty-nine levels of Ti to Cu, nearly all in tetrahedral semiconductors, were 0.2 eV from measured ones on average, but both in gaps of over 3.5 eV were 0.8 too high; formation energies were 0.5 eV off for Schottky and Frenkel pairs, nearly all in halides, and a like calculation of neutral oxygen vacancies was 0.8 eV off."}, "notes": ["The band edges are HSE06's, by our DFT code, 3.9 eV apart. Aligned by the mean electrostatic potential, HSE06's valence-band top lies 0.54 eV below r²SCAN's, and its conduction-band bottom 0.29 eV above r²SCAN's, whose gap is 3.03 eV with the supercell's settings. These values leave out spin–orbit coupling, which narrows the ground state's gap by 0.38 eV. Unless it is said below, a deep level stays put while those edges move, so its depth changes by that edge's shift.", "An electron that might trap itself beside it wasn't sought. Only the nearest neighbours are listed, so longer bonds may be left out.", "The remaining notes are on the crystal's structure and ground state.", "With spin–orbit coupling a gap in r²SCAN is usually too narrow, so it needn't be nearer the real one than the gap without."], "caution": "The crystal's structure or ground state is in some doubt; see the notes after the results.", "values": {"stable_charges": null, "transition_levels": null, "formation_energy_with_fermi_level_at_valence_band_top_eV": null, "formation_energy_with_fermi_level_in_mid_gap_eV": null}, "structure": {"cell": {"a": 35.095, "b": 5.72, "c": 8.316, "beta": 101.44}, "sites": [["Bi", "4c", 0.0262, 0.0028, 0.3217], ["Bi", "4c", 0.0513, 0.499, 0.6129], ["Bi", "4c", 0.1021, 0.4945, 0.2621], ["Bi", "4c", 0.1314, 0.9895, 0.5538], ["Bi", "4c", 0.1788, 0.0031, 0.2172], ["Bi", "4c", 0.2107, 0.5707, 0.5323], ["Bi", "4c", 0.2441, 0, 0.8178], ["Se", "2a", 0, 0.4949, 0], ["Se", "4c", 0.0796, 0.0038, 0.938], ["Se", "4c", 0.1682, 0.5238, 0.893], ["O", "2b", 0, 0.2317, 0.5], ["O", "2b", 0, 0.7249, 0.5], ["O", "4c", 0.0132, 0.3366, 0.8538], ["O", "4c", 0.0356, 0.6575, 0.1016], ["O", "4c", 0.0443, 0.8658, 0.8116], ["O", "4c", 0.0669, 0.1319, 0.0991], ["O", "4c", 0.0732, 0.2731, 0.4307], ["O", "4c", 0.0778, 0.7592, 0.4444], ["O", "4c", 0.0967, 0.1939, 0.823], ["O", "4c", 0.1139, 0.8183, 0.0203], ["O", "4c", 0.1344, 0.5819, 0.7304], ["O", "4c", 0.1479, 0.2227, 0.3695], ["O", "4c", 0.1519, 0.7395, 0.3828], ["O", "4c", 0.1575, 0.4089, 0.0602], ["O", "4c", 0.1938, 0.7643, 0.9525], ["O", "4c", 0.1997, 0.9244, 0.6181], ["O", "4c", 0.1992, 0.3426, 0.8296], ["O", "4c", 0.2295, 0.7376, 0.3308], ["O", "4c", 0.232, 0.2197, 0.3066]], "relaxed_in": "r²SCAN", "starting_structure": "a guess, made by putting other elements into another crystal's structure, and relaxing or resizing it with learned potentials"}, "ground_state": {"method": "r²SCAN", "program": "our DFT code", "energy_above_hull_meV_per_atom": 0, "magnetic_order": "none"}, "notes_on_the_results": {"notes": ["Charges from +4 to −4 were calculated, in a supercell of 110 atoms whose images lie 10.1 Å apart. There, at one mean-value k-point, away from Γ, VASP relaxed 57 defect structures with PBEsol, and then, with r²SCAN, the best at each charge that the defect held. A relaxation stops, often at its first step in the second functional, once it is predicted to gain under 4 meV more in the first or 8 meV in the second, and that gain is counted. One that runs out of steps may have up to 50 meV left. The size correction (after Kumagai and Oba) uses a static permittivity of 22 to 47 by axis. Of three sites it is on the one that is lowest at a charge of 0, by 0.86 and 1.19 eV in PBEsol. Its other charges were started only there, and on another site its levels may differ. Of the seven sites that Bi has, only three were calculated.", "The defect's levels aren't settled, since at a charge of +2, +1, 0, −1, −2, −3 and −4 a run didn't finish or didn't settle.", "The study goes on without counting those runs of the defect, so none of the numbers below is settled. As the Fermi level rises through the gap, the defect's charge goes from +4 to +3, then +1, then 0, then −2, then −4. (+4/+3) lies 0.22 eV above the valence-band top and 3.64 eV below the conduction-band bottom. (+3/+1) lies 0.87 eV above the valence-band top and 2.99 eV below the conduction-band bottom. It takes more than one electron at once, but there the charge +2 lies 0.00 eV higher, so near that a negative U isn't shown. (+1/0) lies 1.32 eV above the valence-band top and 2.53 eV below the conduction-band bottom. (0/−2) lies 1.67 eV above the valence-band top and 2.19 eV below the conduction-band bottom. It takes more than one electron at once (negative U), and there the charge −1 lies 0.16 eV higher. (−2/−4) lies 3.16 eV above the valence-band top and 0.70 eV below the conduction-band bottom. It takes more than one electron at once (negative U), and there the charge −3 lies 0.45 eV higher.", "At a charge of 0, it has 6 O at 1.84 to 2.07 Å, where Bi had 4 O at 2.09 to 2.53 Å, and lies 0.3 Å off the site, and one O atom has moved 1.4 Å towards the defect's site. At a charge of +1, with one unpaired electron and 71% of the atoms' spin on one Co, it has 6 O at 1.75 to 2.10 Å, where Bi had 4 O at 2.09 to 2.53 Å, and lies 0.3 Å off the site, and one O atom has moved 1.7 Å towards the defect's site. At a charge of −2, with four unpaired electrons and 76% of the atoms' spin on one Co, it has 5 O at 1.72 to 2.40 Å, where Bi had 4 O at 2.09 to 2.53 Å, and one O atom has moved 1.7 Å towards the defect's site. At a charge of +3, with one unpaired electron and 77% of the atoms' spin on one Co, it has 6 O at 1.80 to 1.98 Å, where Bi had 4 O at 2.09 to 2.53 Å, and lies 0.3 Å off the site, and one O atom has moved 1.3 Å towards the defect's site, and two O have formed a bond of 1.43 Å. At a charge of +4, it has 6 O at 1.80 to 2.00 Å, where Bi had 4 O at 2.09 to 2.53 Å, and lies 0.4 Å off the site, and 2 O atoms have moved 0.9 to 1.2 Å towards the defect's site, and two O have formed a bond of 1.40 Å.", "Formation energy, not settled: 1.02 eV with the Fermi level in mid-gap (−1.75 eV at the valence-band top and −4.24 eV at the conduction-band bottom), with chemical potentials, counted from the elements at 0 K, of −2.88 eV for Co and −3.06 eV for Bi, in equilibrium with solid Bi₁₀O₁₂(SeO₄)₃ (structure by analogy), solid Co₂O₃ (structure by analogy) and solid Bi₂O₂(SeO₃) from the Materials Project. By these energies the crystal can't form from O₂ at 1000 K and 1 bar (−1.10 eV for O), so the growth that needs the least of that gas is taken, whether or not it is the best. Where the energy is below zero, the defect would form until it had moved the Fermi level.", "At a charge of −1 the defect can capture an electron from the conduction-band bottom, which frees 2.35 eV. Its luminescence isn't settled, since its levels aren't, so these numbers are only for information. The atoms then move, by 4.9 amu^½ Å in mass-weighted distance, and give 1.00 eV to phonons, so the emission peaks at 1.35 eV. Of that relaxation, 0.27 eV is the correction for the cell's size, mostly for the ions' polarisation beyond it. The motion and its forces are only those within the cell. By the forces that set off that motion, the phonons' mean energy is 63 meV, and so the Huang–Rhys factor is 16. That makes the band 0.59 eV wide at half its height in the cold, and 0.64 eV at 300 K. The two states' parabolas cross 0.46 eV up, which is the classical barrier to capture without light. Any error in HSE06's gap passes into these energies. This capture is at the level (−1/−2), 1.51 eV above the valence-band top and 2.35 eV below the conduction-band bottom. That isn't among the levels above, since the state at a charge of −1 misses being stable by 0.16 eV where it comes nearest. In that state, with three unpaired electrons and 75% of the atoms' spin on one Co, it has 5 O at 1.65 to 2.57 Å, where Bi had 4 O at 2.09 to 2.53 Å, and lies 0.3 Å off the site, and one O atom has moved 1.7 Å towards the defect's site.", "At a charge of +2, +1, 0, −1, −2, −3 and −4 at least one starting structure didn't settle, or rearranged the whole cell, and is left out. Where Co has a partly filled d or f shell, its levels are less sure, since r²SCAN misplaces such a shell. The spin isn't settled, since with three unpaired electrons the charge of +1 lies only about 0.01 eV higher than with one. At a charge of +4 a state with four unpaired electrons lay lowest in PBEsol, but had some of its charge in a band. So the one that was kept, with no unpaired electrons, may be an excited state, and that charge more stable than it seems. That near the valence-band top, and at so high a charge, (+4/+3) may not lie in the gap at all, given the error of the correction for the cell's size.", "The remaining notes are on the crystal's structure and ground state.", "The ground state's band edges weren't searched for again with spin–orbit coupling, so its gap with that may be too wide.", "Without spin–orbit coupling, a wide gap in r²SCAN of an oxide of Bi is typically within about 10% of the measured edge of absorption."]}, "run_times": {"this_property": ["Our DFT code, r²SCAN single point (55 atoms, 60 k-points): 39 s on 16 vCPUs (AMD EPYC).", "Our DFT code, HSE06 single point with band energies (55 atoms, 15 k-points, bands at 3 k-points): 7.6 min on 32 vCPUs (AMD EPYC).", "Our DFT code, r²SCAN single point with band energies (55 atoms, 25 k-points, bands at 4 k-points): 28 s on 16 vCPUs (AMD EPYC).", "Our DFT code, r²SCAN DFPT Γ-point phonons, permittivity and Born charges with their ground state (55 atoms, 15 k-points, further k-points of its own for the field's response): 10 min on 16 vCPUs (AMD EPYC).", "Our DFT code, r²SCAN DFPT Γ-point phonons with their ground state (55 atoms, 60 k-points): 51 min on 16 vCPUs (AMD EPYC).", "pydefect, finite-size charge corrections, 53 runs: 2 to 4 s each on 4 vCPUs, summing to 2.6 min.", "Its runs, timed or not, include those on the perfect crystal, and any on an element, but not those behind its hull of competing phases."]}}